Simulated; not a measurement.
{"material": "Pd on ZnO(000-1)", "family": "contacts to zinc oxide and gallium oxide", "design": {"semiconductor": "ZnO", "face": "(000-1)", "contact": "Pd"}, "name": "Pd on ZnO(000-1)", "semiconductor": "ZnO", "semiconductor_face": "(000-1)", "contact": "Pd", "contact_structure": "fcc", "contact_space_group": "Fm-3m", "spin": "none, so any magnetic order is left out", "terminating_element": null, "segregated_element": null, "method": "Periodic cells of alternating semiconductor and contact, each with two interfaces and its own orientation of the contact, which takes the strain. The learned potential PET-MAD chose each cell's endings and arrangement. Our DFT code then relaxed all but the semiconductor's middle in r²SCAN (PAW, 480 eV). A barrier joins r²SCAN's Fermi level to the bulk's HSE06 band edges through the electrostatic potential in that middle, with spin–orbit coupling in the valence edge. It is the named face's, and the interface energy is the mean of that face's and the opposite one's. The interface energy is against the bulk semiconductor and the strained contact, whose strain energy is the learned potential's, at the chemical potentials given, which are in the middle of any range that is left free, and against the pure element for any added atoms. That with no reservoir has each cell at the potentials that favour it least, of those that the two crystals allow. A relaxation has settled once its forces are under 0.12 eV/Å and the next step promises under 0.03 eV, or once they are under 0.35 eV/Å and two steps have gained under 0.03 eV.", "check_against_measurements": {"summary": "This method failed its comparison with measurements on such contacts. Against published electron barriers of 28 contacts on ZnO and β-Ga₂O₃, it was 0.57 eV off (root mean square), and 0.28 eV too low on average. The difference between two contacts was 0.75 eV off, which is worse than the 0.25 eV of predicting none, as it makes barriers vary with the metal far more than measured ones do. Compounds and interface energies are unchecked. That comparison came before the search was made to favour stoichiometric faces, and a rerun of most of its cases was still worse than predicting none. The calculated gaps of ZnO and β-Ga₂O₃ are only 2.50 and 4.19 eV, against a measured 3.35 (as quoted in Allen's thesis, University of Canterbury, 2008) and 4.88 (as quoted by Mock et al., Physical Review B 96, 245205, 2017), so hole barriers are probably too low. So these values are this method's, and aren't known to be a real contact's.", "properties": {}}, "notes": ["on this polar face the barrier is rough, as the potential's slope in the semiconductor's middle is followed in a straight line to the face", "every interface is clean and at 0 K; the search lets the outer 3 to 4 Å of each crystal mix, which for a reactive metal can take up most or all of the contact, as that may be only 11 Å thick", "the search is short and can miss the lowest arrangement, and the barriers have no image lowering or band bending", "the k-mesh is shifted to leave out the zone's centre, so states at a band's very edge aren't sampled; a negative barrier means that the Fermi level lies in the band, and its size is rough", "VASP supplied the band edges' small steps from the k-mesh to the true extrema, and the spin–orbit shift", "in choosing the cells, any more or less O than a stoichiometric face has was priced at whichever end of the semiconductor's range of chemical potentials favours it least", "the search could add or remove outer atoms, so the element that meets the contact needn't be the one that usually ends this face"], "electron_barrier_eV": 0.82, "hole_barrier_eV": 1.68, "hse06_band_gap_eV": 2.5, "interface_energy_J_per_m2": 1.38, "interface_energy_with_no_reservoir_J_per_m2": 1.38, "values_are": "means over the cells", "cells_without_a_result": 0, "barrier_standard_error_eV": 0.16, "barrier_standard_error_is": "from these cells' scatter", "chemical_potentials_against_the_elements_eV": {"Zn": -1.64, "O": -1.64, "Pd": 0.0}, "cells": [{"contact_face": "(111)", "contact_strains_percent": [1.5, 1.5], "area_angstrom2": 27.3, "formula": "O27Pd24Zn27", "electron_barrier_eV": 0.63, "hole_barrier_eV": 1.87, "interface_energy_J_per_m2": 1.34, "rough_electron_barrier_at_the_opposite_face_eV": 0.71, "k_mesh": [6, 6, 1], "largest_force_eV_per_angstrom": 0.029, "relaxation_settled": true, "thickest_mixed_layer_angstrom": 0.0, "contact_atoms": 24, "contact_atoms_over_3.6_angstrom_from_the_semiconductors": 16, "structure_from_the_learned_potential": {"lattice_angstrom": [[4.858, 2.805, 0.0], [-4.858, 2.805, 0.0], [-0.806, 0.428, 36.978]], "species": ["Pd", "Pd", "Pd", "Pd", "Pd", "Pd", "Pd", "Pd", "Zn", "Zn", "Zn", "O", "O", "O", "Zn", "Zn", "Zn", "O", "O", "O", "Zn", "Zn", "Zn", "O", "O", "O", "Zn", "Zn", "Zn", "O", "O", "O", "Zn", "Zn", "Zn", "O", "O", "O", "Zn", "Zn", "Zn", "O", "O", "O", "Zn", "Zn", "Zn", "O", "O", "O", "Zn", "Zn", "Zn", "O", "O", "O", "Zn", "Zn", "Zn", "O", "O", "O", "Pd", "Pd", "Pd", "Pd", "Pd", "Pd", "Pd", "Pd", "Pd", "Pd", "Pd", "Pd", "Pd", "Pd", "Pd", "Pd"], "cartesian_positions_angstrom": [[-0.811, 1.432, -15.334], [-0.813, 4.218, -15.333], [-3.225, 2.823, -15.334], [1.622, 2.824, -15.304], [0.006, 0.018, -13.165], [-2.435, 1.428, -13.052], [2.447, 1.425, -13.051], [0.001, 2.808, -13.051], [1.621, 2.818, -10.862], [-1.618, 2.817, -10.86], [4.86, 2.817, -10.658], [1.64, 0.959, -10.117], [-1.636, 0.96, -10.116], [0.002, 3.731, -10.116], [1.633, 0.95, -8.132], [0.001, 3.733, -8.132], [-1.632, 0.95, -8.131], [0.001, 0.009, -7.533], [1.62, 2.814, -7.502], [-1.618, 2.814, -7.502], [-1.62, 2.809, -5.524], [-0.0, 0.004, -5.546], [1.619, 2.809, -5.524], [1.616, 0.938, -4.908], [-1.616, 0.938, -4.908], [0.0, 3.748, -4.908], [1.619, 0.935, -2.929], [-1.619, 0.935, -2.929], [0.0, 3.74, -2.929], [-1.619, 2.805, -2.296], [0.0, 0.0, -2.296], [1.619, 2.805, -2.296], [-1.619, 2.805, -0.316], [0.0, 0.0, -0.316], [1.619, 2.805, -0.316], [1.619, 0.935, 0.316], [-1.619, 0.935, 0.316], [0.0, 3.74, 0.316], [1.619, 0.935, 2.296], [-1.619, 0.935, 2.296], [0.0, 3.74, 2.296], [-1.619, 2.805, 2.929], [0.0, 0.0, 2.929], [1.619, 2.805, 2.929], [-1.621, 2.801, 4.909], [-0.002, -0.006, 4.909], [1.62, 2.799, 4.909], [1.617, 0.93, 5.531], [-1.62, 0.932, 5.531], [0.001, 3.734, 5.53], [-3.247, 3.726, 7.511], [0.007, 3.726, 7.51], [-1.62, 0.934, 7.511], [-0.009, 5.595, 8.132], [-1.62, 2.807, 8.133], [1.628, 2.792, 8.134], [-0.04, 5.569, 10.112], [-1.622, 2.836, 10.114], [1.66, 2.769, 10.115], [-1.616, 0.968, 10.692], [0.039, 3.7, 10.695], [-3.282, 3.704, 10.691], [-3.963, 3.302, 12.74], [-1.618, 1.764, 12.741], [0.738, 3.306, 12.742], [-1.613, 4.66, 12.821], [0.004, 1.852, 14.973], [2.385, 3.238, 14.976], [-2.386, 3.22, 14.977], [0.015, 4.707, 14.977], [1.625, 1.843, 17.203], [-0.795, 3.256, 17.203], [4.049, 3.257, 17.204], [1.626, 4.655, 17.198], [0.009, 1.85, 19.438], [-2.424, 3.252, 19.429], [2.434, 3.254, 19.437], [0.006, 4.651, 19.437]]}, "structure_relaxed_in_r2scan": {"lattice_angstrom": [[4.858, 2.805, 0.0], [-4.858, 2.805, 0.0], [-0.808, 0.43, 37.011]], "species": ["Pd", "Pd", "Pd", "Pd", "Pd", "Pd", "Pd", "Pd", "Zn", "Zn", "Zn", "O", "O", "O", "Zn", "Zn", "Zn", "O", "O", "O", "Zn", "Zn", "Zn", "O", "O", "O", "Zn", "Zn", "Zn", "O", "O", "O", "Zn", "Zn", "Zn", "O", "O", "O", "Zn", "Zn", "Zn", "O", "O", "O", "Zn", "Zn", "Zn", "O", "O", "O", "Zn", "Zn", "Zn", "O", "O", "O", "Zn", "Zn", "Zn", "O", "O", "O", "Pd", "Pd", "Pd", "Pd", "Pd", "Pd", "Pd", "Pd", "Pd", "Pd", "Pd", "Pd", "Pd", "Pd", "Pd", "Pd"], "cartesian_positions_angstrom": [[-0.814, 1.427, -15.345], [-0.815, 4.211, -15.346], [-3.225, 2.818, -15.348], [1.618, 2.818, -15.326], [0.005, 0.013, -13.156], [-2.435, 1.421, -13.061], [2.442, 1.421, -13.06], [0.003, 2.806, -13.055], [1.62, 2.811, -10.883], [-1.618, 2.813, -10.886], [4.859, 2.811, -10.645], [1.641, 0.953, -10.114], [-1.64, 0.954, -10.115], [0.001, 3.723, -10.113], [1.635, 0.948, -8.14], [0.0, 3.727, -8.14], [-1.635, 0.949, -8.141], [0.0, 0.005, -7.534], [1.62, 2.81, -7.498], [-1.619, 2.809, -7.498], [-1.619, 2.807, -5.525], [-0.0, 0.003, -5.552], [1.619, 2.808, -5.525], [1.615, 0.935, -4.904], [-1.615, 0.935, -4.904], [0.0, 3.747, -4.904], [1.619, 0.935, -2.929], [-1.619, 0.935, -2.929], [0.0, 3.74, -2.929], [-1.619, 2.805, -2.296], [0.0, 0.0, -2.296], [1.619, 2.805, -2.296], [-1.619, 2.805, -0.316], [0.0, 0.0, -0.316], [1.619, 2.805, -0.316], [1.619, 0.935, 0.316], [-1.619, 0.935, 0.316], [0.0, 3.74, 0.316], [1.619, 0.935, 2.296], [-1.619, 0.935, 2.296], [0.0, 3.74, 2.296], [-1.619, 2.805, 2.929], [0.0, 0.0, 2.929], [1.619, 2.805, 2.929], [-1.62, 2.801, 4.906], [-0.001, -0.005, 4.906], [1.62, 2.8, 4.906], [1.618, 0.93, 5.532], [-1.62, 0.931, 5.532], [0.001, 3.734, 5.533], [-3.245, 3.728, 7.508], [0.006, 3.727, 7.509], [-1.619, 0.933, 7.508], [-0.007, 5.596, 8.134], [-1.62, 2.804, 8.133], [1.628, 2.792, 8.134], [-0.023, 5.582, 10.113], [-1.62, 2.825, 10.112], [1.647, 2.78, 10.113], [-1.616, 0.958, 10.7], [0.029, 3.711, 10.697], [-3.267, 3.714, 10.7], [-3.952, 3.304, 12.743], [-1.615, 1.744, 12.741], [0.728, 3.305, 12.742], [-1.608, 4.656, 12.849], [0.003, 1.845, 14.988], [2.382, 3.237, 14.992], [-2.387, 3.214, 14.991], [0.018, 4.702, 14.994], [1.623, 1.838, 17.217], [-0.796, 3.251, 17.216], [4.045, 3.252, 17.218], [1.624, 4.652, 17.209], [0.006, 1.846, 19.45], [-2.424, 3.248, 19.434], [2.431, 3.252, 19.443], [0.004, 4.648, 19.442]]}}, {"contact_face": "(100)", "contact_strains_percent": [1.5, -2.3], "area_angstrom2": 45.4, "formula": "O45Pd42Zn45", "electron_barrier_eV": 0.69, "hole_barrier_eV": 1.81, "interface_energy_J_per_m2": 1.33, "rough_electron_barrier_at_the_opposite_face_eV": 0.73, "k_mesh": [6, 4, 1], "largest_force_eV_per_angstrom": 0.036, "relaxation_settled": true, "thickest_mixed_layer_angstrom": 0.0, "contact_atoms": 42, "contact_atoms_over_3.6_angstrom_from_the_semiconductors": 30, "structure_from_the_learned_potential": {"lattice_angstrom": [[4.858, 2.805, 0.0], [-6.478, 5.61, 0.0], [-0.854, 2.385, 37.496]], "species": ["Pd", "Pd", "Pd", "Pd", "Pd", "Pd", "Pd", "Pd", "Pd", "Pd", "Pd", "Pd", "Zn", "Zn", "Zn", "Zn", "Zn", "O", "O", "O", "O", "O", "Zn", "Zn", "Zn", "Zn", "Zn", "O", "O", "O", "O", "O", "Zn", "Zn", "Zn", "Zn", "Zn", "O", "O", "O", "O", "O", "Zn", "Zn", "Zn", "Zn", "Zn", "O", "O", "O", "O", "O", "Zn", "Zn", "Zn", "Zn", "Zn", "O", "O", "O", "O", "O", "Zn", "Zn", "Zn", "Zn", "Zn", "O", "O", "O", "O", "O", "Zn", "Zn", "Zn", "Zn", "Zn", "O", "O", "O", "O", "O", "Zn", "Zn", "Zn", "Zn", "Zn", "O", "O", "O", "O", "O", "Zn", "Zn", "Zn", "Zn", "Zn", "O", "O", "O", "O", "O", "Pd", "Pd", "Pd", "Pd", "Pd", "Pd", "Pd", "Pd", "Pd", "Pd", "Pd", "Pd", "Pd", "Pd", "Pd", "Pd", "Pd", "Pd", "Pd", "Pd", "Pd", "Pd", "Pd", "Pd", "Pd", "Pd", "Pd", "Pd", "Pd", "Pd"], "cartesian_positions_angstrom": [[-0.298, 0.43, -14.92], [-2.996, 5.107, -14.919], [-1.652, 2.766, -14.919], [-0.566, 6.503, -14.909], [2.126, 1.835, -14.907], [0.772, 4.164, -14.896], [-4.874, 5.552, -12.949], [-2.465, 6.994, -12.951], [-1.142, 4.634, -12.926], [0.216, 2.269, -12.922], [-3.538, 3.222, -12.944], [2.658, 3.702, -12.945], [-1.605, 2.819, -10.917], [-0.008, 0.052, -10.853], [-3.207, 5.59, -10.839], [-0.013, 5.634, -10.744], [1.622, 2.798, -10.738], [3.248, 3.774, -10.121], [-3.211, 3.743, -10.12], [-1.625, 6.583, -10.115], [-4.839, 6.536, -10.114], [-0.006, 3.749, -10.108], [3.244, 3.756, -8.137], [-3.227, 3.745, -8.136], [-1.625, 6.561, -8.134], [-4.854, 6.542, -8.133], [-0.007, 3.743, -8.128], [1.624, 2.811, -7.522], [0.001, 5.622, -7.521], [-3.234, 5.613, -7.51], [-0.0, 0.013, -7.508], [-1.618, 2.812, -7.5], [-3.238, 5.613, -5.53], [-1.619, 2.808, -5.523], [0.0, 5.614, -5.539], [0.0, 0.004, -5.529], [1.62, 2.808, -5.54], [1.62, 0.941, -4.908], [-3.24, 3.744, -4.906], [-1.618, 6.548, -4.908], [3.238, 3.742, -4.906], [0.003, 3.746, -4.909], [1.619, 0.935, -2.929], [-3.239, 3.74, -2.929], [-1.619, 6.545, -2.929], [3.239, 3.74, -2.929], [0.0, 3.74, -2.929], [-3.239, 5.61, -2.296], [-1.619, 2.805, -2.296], [0.0, 5.61, -2.296], [0.0, 0.0, -2.296], [1.619, 2.805, -2.296], [-3.239, 5.61, -0.316], [-1.619, 2.805, -0.316], [0.0, 5.61, -0.316], [0.0, 0.0, -0.316], [1.619, 2.805, -0.316], [1.619, 0.935, 0.316], [-3.239, 3.74, 0.316], [-1.619, 6.545, 0.316], [3.239, 3.74, 0.316], [0.0, 3.74, 0.316], [1.619, 0.935, 2.296], [-3.239, 3.74, 2.296], [-1.619, 6.545, 2.296], [3.239, 3.74, 2.296], [0.0, 3.74, 2.296], [-3.239, 5.61, 2.929], [-1.619, 2.805, 2.929], [0.0, 5.61, 2.929], [0.0, 0.0, 2.929], [1.619, 2.805, 2.929], [-3.241, 5.604, 4.908], [-1.621, 2.798, 4.91], [-0.003, 5.605, 4.907], [-0.004, -0.003, 4.91], [1.618, 2.8, 4.905], [1.618, 0.933, 5.531], [-3.241, 3.735, 5.53], [-1.621, 6.541, 5.53], [3.234, 3.734, 5.537], [-0.0, 3.736, 5.531], [-3.242, 3.727, 7.51], [-1.622, 6.539, 7.509], [-4.857, 6.541, 7.508], [0.004, 3.732, 7.508], [3.225, 3.726, 7.518], [-3.24, 5.599, 8.13], [-1.616, 2.797, 8.122], [-0.001, -0.002, 8.123], [-0.006, 5.602, 8.137], [1.609, 2.793, 8.165], [-1.578, 2.807, 10.1], [-3.223, 5.587, 10.108], [0.024, 0.02, 10.101], [-0.006, 5.609, 10.117], [1.603, 2.783, 10.152], [3.239, 3.736, 10.641], [-3.221, 3.705, 10.656], [-1.632, 6.565, 10.665], [-4.839, 6.508, 10.735], [-0.009, 3.749, 10.755], [3.127, 3.726, 12.72], [-1.919, 7.033, 12.717], [-3.036, 3.299, 12.718], [-4.37, 5.658, 12.747], [-0.599, 4.674, 12.763], [0.691, 2.323, 12.825], [-2.489, 5.162, 14.713], [-0.054, 6.565, 14.715], [1.29, 4.228, 14.731], [2.644, 1.89, 14.73], [0.184, 0.463, 14.734], [-1.177, 2.806, 14.739], [0.735, 2.348, 16.688], [-0.608, 4.689, 16.684], [-1.953, 7.024, 16.688], [3.163, 3.749, 16.701], [-3.04, 3.29, 16.69], [-4.383, 5.626, 16.683], [1.277, 4.22, 18.655], [-0.07, 6.557, 18.652], [0.201, 0.48, 18.654], [-1.15, 2.818, 18.656], [-2.498, 5.155, 18.656], [2.629, 1.881, 18.656], [-3.044, 3.283, 20.618], [-4.391, 5.618, 20.618], [0.742, 2.349, 20.618], [-0.609, 4.688, 20.62], [-1.956, 7.026, 20.62], [3.17, 3.754, 20.618]]}, "structure_relaxed_in_r2scan": {"lattice_angstrom": [[4.858, 2.805, 0.0], [-6.478, 5.61, 0.0], [-0.853, 2.39, 37.529]], "species": ["Pd", "Pd", "Pd", "Pd", "Pd", "Pd", "Pd", "Pd", "Pd", "Pd", "Pd", "Pd", "Zn", "Zn", "Zn", "Zn", "Zn", "O", "O", "O", "O", "O", "Zn", "Zn", "Zn", "Zn", "Zn", "O", "O", "O", "O", "O", "Zn", "Zn", "Zn", "Zn", "Zn", "O", "O", "O", "O", "O", "Zn", "Zn", "Zn", "Zn", "Zn", "O", "O", "O", "O", "O", "Zn", "Zn", "Zn", "Zn", "Zn", "O", "O", "O", "O", "O", "Zn", "Zn", "Zn", "Zn", "Zn", "O", "O", "O", "O", "O", "Zn", "Zn", "Zn", "Zn", "Zn", "O", "O", "O", "O", "O", "Zn", "Zn", "Zn", "Zn", "Zn", "O", "O", "O", "O", "O", "Zn", "Zn", "Zn", "Zn", "Zn", "O", "O", "O", "O", "O", "Pd", "Pd", "Pd", "Pd", "Pd", "Pd", "Pd", "Pd", "Pd", "Pd", "Pd", "Pd", "Pd", "Pd", "Pd", "Pd", "Pd", "Pd", "Pd", "Pd", "Pd", "Pd", "Pd", "Pd", "Pd", "Pd", "Pd", "Pd", "Pd", "Pd"], "cartesian_positions_angstrom": [[-0.3, 0.426, -14.936], [-2.997, 5.103, -14.937], [-1.65, 2.763, -14.94], [-0.567, 6.498, -14.92], [2.125, 1.832, -14.917], [0.775, 4.161, -14.902], [-4.88, 5.554, -12.959], [-2.467, 6.985, -12.958], [-1.14, 4.629, -12.93], [0.219, 2.272, -12.928], [-3.534, 3.227, -12.953], [2.667, 3.704, -12.95], [-1.602, 2.816, -10.922], [-0.005, 0.04, -10.858], [-3.213, 5.591, -10.845], [-0.01, 5.622, -10.747], [1.618, 2.797, -10.741], [3.248, 3.766, -10.116], [-3.214, 3.739, -10.116], [-1.624, 6.574, -10.109], [-4.842, 6.533, -10.106], [-0.007, 3.742, -10.092], [3.243, 3.753, -8.141], [-3.228, 3.741, -8.142], [-1.627, 6.558, -8.136], [-4.855, 6.537, -8.134], [-0.009, 3.739, -8.123], [1.624, 2.806, -7.516], [-0.0, 5.619, -7.516], [-3.235, 5.608, -7.504], [-0.003, 0.009, -7.502], [-1.622, 2.806, -7.492], [-3.238, 5.611, -5.529], [-1.62, 2.806, -5.52], [0.0, 5.613, -5.538], [-0.0, 0.003, -5.528], [1.621, 2.807, -5.538], [1.62, 0.939, -4.905], [-3.241, 3.742, -4.903], [-1.618, 6.546, -4.905], [3.237, 3.74, -4.903], [0.003, 3.744, -4.907], [1.619, 0.935, -2.929], [-3.239, 3.74, -2.929], [-1.619, 6.545, -2.929], [3.239, 3.74, -2.929], [0.0, 3.74, -2.929], [-3.239, 5.61, -2.296], [-1.619, 2.805, -2.296], [0.0, 5.61, -2.296], [0.0, 0.0, -2.296], [1.619, 2.805, -2.296], [-3.239, 5.61, -0.316], [-1.619, 2.805, -0.316], [0.0, 5.61, -0.316], [0.0, 0.0, -0.316], [1.619, 2.805, -0.316], [1.619, 0.935, 0.316], [-3.239, 3.74, 0.316], [-1.619, 6.545, 0.316], [3.239, 3.74, 0.316], [0.0, 3.74, 0.316], [1.619, 0.935, 2.296], [-3.239, 3.74, 2.296], [-1.619, 6.545, 2.296], [3.239, 3.74, 2.296], [0.0, 3.74, 2.296], [-3.239, 5.61, 2.929], [-1.619, 2.805, 2.929], [0.0, 5.61, 2.929], [0.0, 0.0, 2.929], [1.619, 2.805, 2.929], [-3.241, 5.606, 4.904], [-1.62, 2.799, 4.907], [-0.002, 5.606, 4.903], [-0.003, -0.001, 4.907], [1.618, 2.802, 4.901], [1.619, 0.934, 5.528], [-3.241, 3.736, 5.526], [-1.621, 6.541, 5.525], [3.234, 3.734, 5.534], [0.001, 3.736, 5.528], [-3.242, 3.731, 7.502], [-1.622, 6.538, 7.501], [-4.857, 6.546, 7.503], [0.006, 3.733, 7.503], [3.224, 3.727, 7.513], [-3.242, 5.602, 8.122], [-1.617, 2.799, 8.109], [-0.0, -0.003, 8.109], [-0.005, 5.603, 8.129], [1.609, 2.794, 8.167], [-1.584, 2.811, 10.089], [-3.226, 5.596, 10.102], [0.023, 0.016, 10.088], [-0.003, 5.615, 10.111], [1.607, 2.793, 10.159], [3.246, 3.74, 10.633], [-3.222, 3.714, 10.652], [-1.631, 6.564, 10.663], [-4.846, 6.513, 10.734], [-0.016, 3.753, 10.753], [3.173, 3.756, 12.722], [-1.975, 7.005, 12.721], [-3.054, 3.28, 12.72], [-4.419, 5.63, 12.738], [-0.613, 4.654, 12.751], [0.744, 2.349, 12.845], [-2.493, 5.151, 14.729], [-0.065, 6.565, 14.723], [1.302, 4.238, 14.745], [2.658, 1.882, 14.745], [0.18, 0.465, 14.752], [-1.175, 2.809, 14.757], [0.742, 2.349, 16.697], [-0.605, 4.688, 16.697], [-1.951, 7.02, 16.705], [3.168, 3.749, 16.716], [-3.04, 3.289, 16.707], [-4.384, 5.624, 16.698], [1.278, 4.22, 18.666], [-0.066, 6.557, 18.663], [0.202, 0.477, 18.664], [-1.15, 2.816, 18.668], [-2.495, 5.157, 18.67], [2.63, 1.882, 18.669], [-3.043, 3.283, 20.626], [-4.391, 5.62, 20.625], [0.738, 2.349, 20.625], [-0.606, 4.689, 20.628], [-1.952, 7.026, 20.629], [3.169, 3.752, 20.628]]}}, {"contact_face": "(110)", "contact_strains_percent": [3.6, 1.5], "area_angstrom2": 45.4, "formula": "O45Pd40Zn45", "electron_barrier_eV": 1.13, "hole_barrier_eV": 1.37, "interface_energy_J_per_m2": 1.46, "rough_electron_barrier_at_the_opposite_face_eV": 0.35, "k_mesh": [6, 4, 1], "largest_force_eV_per_angstrom": 0.039, "relaxation_settled": true, "thickest_mixed_layer_angstrom": 0.0, "contact_atoms": 40, "contact_atoms_over_3.6_angstrom_from_the_semiconductors": 25, "structure_from_the_learned_potential": {"lattice_angstrom": [[4.858, 2.805, 0.0], [-6.478, 5.61, 0.0], [0.093, -2.299, 37.271]], "species": ["Pd", "Pd", "Pd", "Pd", "Pd", "Pd", "Pd", "Pd", "Pd", "Pd", "Pd", "Pd", "Zn", "Zn", "Zn", "Zn", "Zn", "O", "O", "O", "O", "O", "Zn", "Zn", "Zn", "Zn", "Zn", "O", "O", "O", "O", "O", "Zn", "Zn", "Zn", "Zn", "Zn", "O", "O", "O", "O", "O", "Zn", "Zn", "Zn", "Zn", "Zn", "O", "O", "O", "O", "O", "Zn", "Zn", "Zn", "Zn", "Zn", "O", "O", "O", "O", "O", "Zn", "Zn", "Zn", "Zn", "Zn", "O", "O", "O", "O", "O", "Zn", "Zn", "Zn", "Zn", "Zn", "O", "O", "O", "O", "O", "Zn", "Zn", "Zn", "Zn", "Zn", "O", "O", "O", "O", "O", "Zn", "Zn", "Zn", "Zn", "Zn", "O", "O", "O", "O", "O", "Pd", "Pd", "Pd", "Pd", "Pd", "Pd", "Pd", "Pd", "Pd", "Pd", "Pd", "Pd", "Pd", "Pd", "Pd", "Pd", "Pd", "Pd", "Pd", "Pd", "Pd", "Pd", "Pd", "Pd", "Pd", "Pd", "Pd", "Pd"], "cartesian_positions_angstrom": [[-1.427, 5.257, -15.343], [0.605, 1.736, -15.338], [3.035, 3.137, -15.304], [-3.858, 3.856, -15.302], [0.82, 4.208, -13.933], [-1.605, 2.805, -13.916], [-1.195, 7.7, -13.857], [-3.64, 6.326, -13.854], [-1.386, 5.218, -12.701], [0.592, 1.79, -12.697], [3.052, 3.187, -12.674], [-3.801, 3.842, -12.672], [-1.573, 2.838, -11.07], [-3.222, 5.669, -10.879], [-6.43, 5.609, -10.862], [1.608, 2.821, -10.58], [-0.005, 5.606, -10.576], [-3.181, 3.74, -10.145], [3.258, 3.808, -10.14], [-4.824, 6.51, -10.099], [-1.645, 6.604, -10.096], [-0.042, 3.725, -10.085], [-3.212, 3.749, -8.15], [3.253, 3.769, -8.146], [-4.85, 6.527, -8.109], [-1.638, 6.569, -8.107], [-0.022, 3.733, -8.095], [0.005, 5.627, -7.541], [1.631, 2.81, -7.54], [-0.006, 0.02, -7.503], [-3.232, 5.604, -7.502], [-1.628, 2.808, -7.488], [-3.238, 5.61, -5.518], [-1.622, 2.807, -5.508], [0.002, 5.616, -5.545], [-0.002, 0.006, -5.518], [1.622, 2.809, -5.544], [1.621, 0.944, -4.914], [-3.244, 3.742, -4.907], [-1.615, 6.548, -4.914], [3.235, 3.74, -4.907], [0.005, 3.747, -4.918], [1.619, 0.935, -2.929], [-3.239, 3.74, -2.929], [-1.619, 6.545, -2.929], [3.239, 3.74, -2.929], [0.0, 3.74, -2.929], [-3.239, 5.61, -2.296], [-1.619, 2.805, -2.296], [0.0, 5.61, -2.296], [0.0, 0.0, -2.296], [1.619, 2.805, -2.296], [-3.239, 5.61, -0.316], [-1.619, 2.805, -0.316], [0.0, 5.61, -0.316], [0.0, 0.0, -0.316], [1.619, 2.805, -0.316], [1.619, 0.935, 0.316], [-3.239, 3.74, 0.316], [-1.619, 6.545, 0.316], [3.239, 3.74, 0.316], [0.0, 3.74, 0.316], [1.619, 0.935, 2.296], [-3.239, 3.74, 2.296], [-1.619, 6.545, 2.296], [3.239, 3.74, 2.296], [0.0, 3.74, 2.296], [-3.239, 5.61, 2.929], [-1.619, 2.805, 2.929], [0.0, 5.61, 2.929], [0.0, 0.0, 2.929], [1.619, 2.805, 2.929], [-3.242, 5.604, 4.91], [-1.628, 2.796, 4.909], [-0.0, 5.612, 4.917], [-0.004, -0.004, 4.91], [1.624, 2.798, 4.917], [1.616, 0.926, 5.53], [-3.237, 3.74, 5.537], [-1.626, 6.542, 5.529], [3.242, 3.737, 5.538], [-0.005, 3.734, 5.503], [-1.638, 6.536, 7.513], [-4.87, 6.523, 7.515], [-3.223, 3.746, 7.528], [3.257, 3.738, 7.529], [-0.022, 3.72, 7.481], [0.0, 5.599, 8.07], [1.615, 2.801, 8.072], [-1.621, 2.797, 8.158], [-3.252, 5.614, 8.166], [-1.616, 8.391, 8.168], [0.037, 5.529, 10.03], [1.574, 2.861, 10.034], [-3.278, 5.661, 10.165], [-1.586, 8.336, 10.167], [-1.577, 2.817, 10.178], [0.005, 3.736, 10.727], [-3.254, 3.744, 10.613], [3.243, 3.707, 10.614], [1.575, 0.993, 10.695], [-1.582, 6.459, 10.699], [-1.132, 5.54, 12.571], [1.008, 1.83, 12.573], [-3.49, 3.998, 12.642], [3.354, 3.363, 12.642], [-1.288, 2.978, 13.849], [1.105, 4.36, 13.86], [-3.325, 6.472, 13.901], [-5.758, 5.076, 13.9], [-1.119, 5.404, 15.219], [0.897, 1.912, 15.219], [-3.551, 4.005, 15.238], [3.327, 3.311, 15.236], [1.094, 4.354, 16.582], [-5.79, 5.053, 16.596], [-1.336, 2.951, 16.576], [-3.361, 6.455, 16.6], [-3.565, 3.998, 17.944], [0.887, 1.899, 17.925], [-1.136, 5.4, 17.929], [3.314, 3.299, 17.938], [-3.362, 6.451, 19.289], [1.088, 4.352, 19.284], [-5.792, 5.048, 19.271], [-1.341, 2.95, 19.265], [3.315, 3.298, 20.63], [-3.562, 3.999, 20.646], [0.89, 1.897, 20.615], [-1.134, 5.402, 20.637]]}, "structure_relaxed_in_r2scan": {"lattice_angstrom": [[4.858, 2.805, 0.0], [-6.478, 5.61, 0.0], [0.095, -2.292, 37.298]], "species": ["Pd", "Pd", "Pd", "Pd", "Pd", "Pd", "Pd", "Pd", "Pd", "Pd", "Pd", "Pd", "Zn", "Zn", "Zn", "Zn", "Zn", "O", "O", "O", "O", "O", "Zn", "Zn", "Zn", "Zn", "Zn", "O", "O", "O", "O", "O", "Zn", "Zn", "Zn", "Zn", "Zn", "O", "O", "O", "O", "O", "Zn", "Zn", "Zn", "Zn", "Zn", "O", "O", "O", "O", "O", "Zn", "Zn", "Zn", "Zn", "Zn", "O", "O", "O", "O", "O", "Zn", "Zn", "Zn", "Zn", "Zn", "O", "O", "O", "O", "O", "Zn", "Zn", "Zn", "Zn", "Zn", "O", "O", "O", "O", "O", "Zn", "Zn", "Zn", "Zn", "Zn", "O", "O", "O", "O", "O", "Zn", "Zn", "Zn", "Zn", "Zn", "O", "O", "O", "O", "O", "Pd", "Pd", "Pd", "Pd", "Pd", "Pd", "Pd", "Pd", "Pd", "Pd", "Pd", "Pd", "Pd", "Pd", "Pd", "Pd", "Pd", "Pd", "Pd", "Pd", "Pd", "Pd", "Pd", "Pd", "Pd", "Pd", "Pd", "Pd"], "cartesian_positions_angstrom": [[-1.425, 5.249, -15.356], [0.603, 1.734, -15.354], [3.038, 3.132, -15.33], [-3.855, 3.853, -15.33], [0.82, 4.203, -13.941], [-1.611, 2.8, -13.885], [-1.195, 7.696, -13.859], [-3.637, 6.32, -13.855], [-1.392, 5.217, -12.716], [0.593, 1.778, -12.717], [3.045, 3.168, -12.708], [-3.822, 3.841, -12.709], [-1.569, 2.839, -11.059], [-3.216, 5.654, -10.884], [-6.435, 5.616, -10.869], [1.612, 2.811, -10.596], [-0.004, 5.609, -10.59], [-3.18, 3.732, -10.14], [3.254, 3.806, -10.137], [-4.816, 6.5, -10.09], [-1.644, 6.609, -10.089], [-0.031, 3.726, -10.072], [-3.209, 3.745, -8.158], [3.253, 3.769, -8.155], [-4.848, 6.522, -8.114], [-1.638, 6.57, -8.113], [-0.021, 3.731, -8.095], [0.004, 5.626, -7.536], [1.632, 2.806, -7.534], [-0.008, 0.02, -7.495], [-3.229, 5.598, -7.494], [-1.628, 2.805, -7.478], [-3.237, 5.609, -5.517], [-1.622, 2.806, -5.506], [0.003, 5.615, -5.546], [-0.002, 0.006, -5.518], [1.624, 2.808, -5.545], [1.621, 0.942, -4.91], [-3.244, 3.741, -4.903], [-1.614, 6.546, -4.91], [3.235, 3.738, -4.903], [0.006, 3.746, -4.915], [1.619, 0.935, -2.929], [-3.239, 3.74, -2.929], [-1.619, 6.545, -2.929], [3.239, 3.74, -2.929], [0.0, 3.74, -2.929], [-3.239, 5.61, -2.296], [-1.619, 2.805, -2.296], [0.0, 5.61, -2.296], [0.0, 0.0, -2.296], [1.619, 2.805, -2.296], [-3.239, 5.61, -0.316], [-1.619, 2.805, -0.316], [0.0, 5.61, -0.316], [0.0, 0.0, -0.316], [1.619, 2.805, -0.316], [1.619, 0.935, 0.316], [-3.239, 3.74, 0.316], [-1.619, 6.545, 0.316], [3.239, 3.74, 0.316], [0.0, 3.74, 0.316], [1.619, 0.935, 2.296], [-3.239, 3.74, 2.296], [-1.619, 6.545, 2.296], [3.239, 3.74, 2.296], [0.0, 3.74, 2.296], [-3.239, 5.61, 2.929], [-1.619, 2.805, 2.929], [0.0, 5.61, 2.929], [0.0, 0.0, 2.929], [1.619, 2.805, 2.929], [-3.242, 5.604, 4.906], [-1.627, 2.797, 4.906], [-0.0, 5.61, 4.914], [-0.004, -0.005, 4.906], [1.622, 2.8, 4.914], [1.616, 0.926, 5.526], [-3.238, 3.74, 5.532], [-1.627, 6.541, 5.525], [3.242, 3.736, 5.533], [-0.005, 3.734, 5.506], [-1.638, 6.534, 7.505], [-4.871, 6.525, 7.505], [-3.227, 3.747, 7.519], [3.256, 3.737, 7.52], [-0.023, 3.72, 7.484], [-0.002, 5.6, 8.068], [1.615, 2.799, 8.07], [-1.627, 2.794, 8.148], [-3.254, 5.615, 8.16], [-1.617, 8.389, 8.159], [0.038, 5.535, 10.032], [1.58, 2.863, 10.034], [-3.277, 5.666, 10.156], [-1.583, 8.339, 10.155], [-1.586, 2.814, 10.169], [-0.0, 3.732, 10.703], [-3.259, 3.755, 10.628], [3.249, 3.7, 10.627], [1.571, 0.995, 10.711], [-1.583, 6.459, 10.712], [-1.138, 5.559, 12.582], [1.015, 1.82, 12.582], [-3.476, 3.985, 12.667], [3.348, 3.39, 12.666], [-1.275, 2.986, 13.859], [1.106, 4.363, 13.86], [-3.322, 6.477, 13.9], [-5.754, 5.08, 13.912], [-1.115, 5.406, 15.215], [0.902, 1.912, 15.216], [-3.549, 4.012, 15.24], [3.332, 3.306, 15.238], [1.091, 4.352, 16.593], [-5.789, 5.051, 16.617], [-1.334, 2.95, 16.59], [-3.362, 6.455, 16.615], [-3.57, 3.999, 17.949], [0.882, 1.901, 17.933], [-1.138, 5.392, 17.934], [3.311, 3.294, 17.945], [-3.364, 6.449, 19.298], [1.087, 4.352, 19.29], [-5.795, 5.046, 19.282], [-1.346, 2.947, 19.272], [3.319, 3.299, 20.651], [-3.562, 3.998, 20.658], [0.891, 1.899, 20.627], [-1.131, 5.403, 20.65]]}}], "run_times": ["structure search with the learned potential PET-MAD, 3 runs (78 to 132 atoms): 277 to 917 s each on 16 vCPUs (AMD EPYC).", "r²SCAN relaxation in our DFT code, 3 runs (78 to 132 atoms): 106 to 424 s each on 16 vCPUs (AMD EPYC).", "r²SCAN single point in our DFT code (78 atoms): 425 s on 16 vCPUs (Intel Xeon).", "r²SCAN single point in our DFT code, 2 runs (130 to 132 atoms): 445 to 562 s each on 16 vCPUs (Intel Xeon)."]}